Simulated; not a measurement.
{"material": "amorphous SiO₂/largely crystalline HfO₂ with an oxide layer of 75% Li and 25% V", "family": "dipole layers between amorphous silica and largely crystalline hafnia", "design": {"dopant": "V", "codopant": "Li", "share": 75}, "added_cations_1e14_per_cm2": {"Li": 5.44, "V": 1.81}, "method": "Learned potentials made this structure. NEP89 quenched the two films, and PET-MAD relaxed them, and then, with every mass set to 25 u, melted the middle of the stack at 5000 K, held it at 3200 K for 4.5 ps, cooled it to 1400 K in 9 ps and then to 100 K, and relaxed it. r²SCAN at 500 eV (PAW, Γ point, dipole correction) then relaxed it for up to 12 steps, towards 0.12 eV/Å. Atoms tagged 0 stayed where the potentials put them, and those tagged 2 moved as one body. The undoped stacks' and crystalline oxides' values were calculated beforehand in the DFT code, with the same PAW files. A threshold shift is the vacuum step of a blank, which is the same stack with a layer of HfO₂, less this stack's.", "check_against_measurements": "This method missed its check: for six elements, differences between mean shifts were 0.32 V off, where 0.25 was allowed and predicting no change gives 0.44. That supports a large change's direction, and not its size. The other quantities are unchecked. No measured shift was compared for Li. No measured shift was compared for V.", "limits": "There is no silicon channel, gate metal or fixed charge, and the layer was put at the interface by hand. The potentials have no explicit long-range electrostatics. PET-MAD's energies favour large dipoles more than r²SCAN's do, so it probably exaggerates differences between layers. The slab's free faces can set its gap. The melt's height is fixed by an assumed volume for each oxide, which the added thickness mostly repeats.", "note": "This is one small glass. Its step scatters from glass to glass by 0.6 to 1.2 V, depending on the layer, so only the mean of many is a prediction. A state's shares are as the DFT code divides it among the atoms, and another division would give other shares.", "zero_of_the_shifts": "The blank only adds HfO₂ to HfO₂, which should shift nothing, yet its vacuum step lies 0.26 ± 0.05 V from that of the stack with no layer, for an unknown cause. So the zero of these shifts is unsure by about that much, and those from the blank were mostly more negative than the measured ones.", "threshold_shift_of_all_cells_V": {"mean": -0.813, "standard_error": 0.087, "cells": 126, "mean_from_the_stack_with_no_layer": -0.547}, "r2SCAN": {"vacuum_step_hafnia_less_silica_eV": 1.781, "slab_gap_eV": 2.29, "highest_filled_state_shares": {"O": 0.95, "Si": 0.0, "Hf": 0.05, "Li": 0.0, "V": 0.0}, "lowest_empty_state_shares": {"O": 0.28, "Si": 0.01, "Hf": 0.03, "Li": 0.0, "V": 0.68}, "threshold_shift_V": -3.407, "largest_force_left_eV_per_angstrom": 0.073, "dopants": {"Li": {"effective_coordination_number": 3.14, "oxygen_bond_angstrom": 1.976, "share_of_its_oxygens_on_Si": 0.44, "share_of_its_oxygens_on_Hf": 0.56}, "V": {"effective_coordination_number": 3.95, "oxygen_bond_angstrom": 1.715, "share_of_its_oxygens_on_Si": 0.12, "share_of_its_oxygens_on_Hf": 0.88}}, "Si_O_Si_bridges": 44, "oxygens_on_one_Si": 8, "O_O_bonds": 0}, "structure_from_the_learned_potentials": {"cell_angstrom": [10.5, 10.5, 28.0], "elements": "O Si O O O O O O O O O O O Si Si Si O O Si Si O O O O Si Si O Si Si O Si O Si O O O O Si O Si Si O O O Si O O O O O Si O O O O O O O Si O Si O Si O O Si Si Si Si O O O O Hf O O O Hf O O O Hf O O Hf O O Hf Hf O O Hf O O O O Hf O O O O Hf Hf O Hf O Hf Hf O Hf O O O Hf O O Hf O O Hf O O O Hf Hf O Hf O O O O Hf Hf O O Hf O O O O O Hf O O O O O O O Li O O O V Li Li V Li Li Li", "tags": "1001100011101111001100100000111001101100011111010110100111100001110011001211212221112211222111111221212222212112122211212211211122122112211122211111111111111111", "positions_angstrom": [[5.937, 10.189, 12.885], [8.002, 7.991, 6.031], [7.133, 3.147, 7.402], [7.862, 6.586, 9.473], [2.776, 7.685, 12.553], [8.863, 3.274, 5.494], [6.727, 7.056, 5.644], [1.797, 2.548, 8.481], [9.501, 7.958, 12.266], [3.206, 5.1, 16.288], [3.362, 8.567, 10.167], [3.029, 1.208, 6.567], [9.517, 0.178, 11.811], [4.909, 0.361, 11.864], [8.229, 3.974, 12.832], [2.343, 6.104, 12.49], [7.755, 9.486, 5.369], [6.931, 1.698, 5.145], [4.044, 5.638, 15.004], [2.64, 8.954, 11.603], [6.109, 5.636, 7.777], [7.339, 0.576, 7.505], [0.415, 1.929, 10.487], [2.779, 5.827, 8.383], [5.842, 5.8, 6.19], [6.678, 1.872, 8.272], [9.803, 2.257, 7.95], [6.895, 0.259, 5.947], [4.726, 9.142, 9.48], [0.762, 6.018, 12.7], [9.92, 6.737, 13.322], [10.271, 7.116, 8.162], [10.006, 3.238, 6.631], [0.892, 1.532, 13.116], [4.114, 7.244, 15.059], [5.298, 10.439, 5.949], [3.195, 5.262, 13.57], [5.83, 3.088, 10.884], [10.113, 4.796, 7.077], [2.876, 5.554, 6.783], [8.895, 7.682, 8.82], [4.559, 3.815, 10.064], [6.812, 2.253, 9.835], [5.897, 8.173, 8.985], [9.948, 9.189, 11.357], [9.276, 2.924, 12.13], [8.03, 8.326, 7.616], [2.678, 5.508, 10.995], [1.516, 6.285, 6.198], [3.388, 10.298, 12.139], [10.29, 1.662, 11.957], [4.183, 9.732, 8.115], [5.042, 1.992, 11.86], [0.881, 2.665, 5.982], [4.234, 6.1, 6.059], [9.288, 8.871, 9.85], [1.095, 9.188, 11.126], [5.35, 10.297, 10.403], [3.731, 5.264, 9.808], [3.01, 3.944, 6.589], [10.464, 6.344, 6.738], [6.355, 4.455, 5.375], [4.367, 0.51, 7.152], [8.78, 5.526, 13.08], [0.532, 0.096, 8.532], [6.265, 6.602, 9.089], [2.219, 2.569, 6.901], [7.271, 3.165, 5.789], [0.523, 1.635, 8.92], [5.064, 6.177, 10.074], [9.401, 7.14, 5.732], [5.075, 1.674, 8.055], [0.657, 9.931, 18.018], [9.073, 10.053, 22.427], [3.749, 6.876, 19.156], [0.332, 7.094, 19.259], [5.572, 8.589, 21.034], [7.265, 8.382, 17.089], [2.073, 0.812, 20.847], [2.074, 3.337, 21.035], [7.323, 0.846, 22.803], [0.366, 3.151, 17.664], [5.331, 4.669, 14.86], [7.937, 3.353, 14.273], [7.322, 7.47, 21.323], [3.821, 6.097, 22.795], [10.066, 0.201, 15.427], [1.589, 1.323, 15.026], [2.073, 10.054, 22.428], [3.824, 8.905, 22.855], [9.071, 0.806, 20.844], [5.408, 0.727, 18.609], [6.911, 10.1, 17.984], [7.314, 6.3, 17.095], [4.869, 10.037, 15.473], [7.502, 3.499, 16.664], [0.296, 8.904, 16.275], [3.823, 0.847, 22.798], [2.073, 8.587, 21.036], [7.467, 4.762, 19.06], [5.574, 6.063, 20.842], [8.91, 1.91, 15.623], [3.823, 2.222, 21.328], [9.073, 3.332, 21.039], [5.573, 4.806, 22.424], [7.32, 3.656, 22.853], [3.821, 7.473, 21.325], [2.051, 0.575, 18.775], [7.322, 8.904, 22.85], [5.684, 6.297, 18.657], [2.098, 9.848, 15.508], [0.324, 3.654, 22.853], [7.292, 7.486, 19.248], [5.574, 10.055, 22.427], [9.074, 8.584, 21.035], [0.32, 6.095, 22.803], [9.0, 6.33, 18.605], [3.74, 1.974, 19.176], [9.076, 6.056, 20.842], [3.593, 8.623, 16.444], [2.067, 6.061, 20.845], [3.823, 3.656, 22.853], [0.534, 1.984, 19.288], [1.968, 6.168, 18.533], [0.322, 7.467, 21.329], [2.128, 4.168, 18.298], [3.59, 3.219, 17.084], [7.001, 2.116, 19.163], [0.323, 8.903, 22.855], [7.322, 6.098, 22.795], [9.243, 1.925, 17.513], [2.072, 4.805, 22.426], [7.322, 2.219, 21.329], [5.145, 4.417, 18.071], [7.066, 1.046, 15.068], [0.323, 2.218, 21.327], [5.573, 3.339, 21.033], [10.185, 5.006, 17.775], [7.275, 8.827, 15.089], [3.741, 10.02, 18.119], [5.575, 0.813, 20.846], [9.073, 4.804, 22.427], [0.321, 0.844, 22.799], [9.247, 8.056, 17.349], [1.983, 1.806, 17.128], [6.846, 3.965, 11.821], [10.215, 7.454, 14.725], [1.905, 7.615, 17.013], [3.258, 2.447, 15.086], [1.496, 9.158, 9.071], [0.222, 2.847, 15.559], [5.292, 7.848, 17.368], [5.344, 2.105, 17.128], [6.737, 3.509, 18.145], [4.031, 3.457, 13.725], [9.191, 10.398, 8.171], [6.289, 10.124, 14.628], [9.428, 0.604, 18.89], [6.188, 2.917, 15.289], [7.123, 5.15, 15.552]]}, "structure_after_r2SCAN": {"cell_angstrom": [10.5, 10.5, 28.0], "elements": "O Si O O O O O O O O O O O Si Si Si O O Si Si O O O O Si Si O Si Si O Si O Si O O O O Si O Si Si O O O Si O O O O O Si O O O O O O O Si O Si O Si O O Si Si Si Si O O O O Hf O O O Hf O O O Hf O O Hf O O Hf Hf O O Hf O O O O Hf O O O O Hf Hf O Hf O Hf Hf O Hf O O O Hf O O Hf O O Hf O O O Hf Hf O Hf O O O O Hf Hf O O Hf O O O O O Hf O O O O O O O Li O O O V Li Li V Li Li Li", "tags": "1001100011101111001100100000111001101100011111010110100111100001110011001211212221112211222111111221212222212112122211212211211122122112211122211111111111111111", "positions_angstrom": [[5.638, 10.039, 12.901], [8.002, 7.991, 6.031], [7.133, 3.147, 7.402], [7.852, 6.592, 9.473], [2.632, 7.573, 12.476], [8.863, 3.274, 5.494], [6.727, 7.056, 5.644], [1.797, 2.548, 8.481], [9.203, 7.942, 12.164], [2.529, 4.824, 16.242], [3.223, 8.503, 10.095], [3.029, 1.208, 6.567], [9.326, 0.16, 11.684], [4.728, 0.265, 11.824], [7.949, 3.884, 12.795], [2.062, 6.03, 12.399], [7.755, 9.486, 5.369], [6.931, 1.698, 5.145], [3.43, 5.398, 15.029], [2.487, 8.856, 11.553], [6.109, 5.636, 7.777], [7.339, 0.576, 7.505], [0.288, 1.972, 10.484], [2.779, 5.827, 8.383], [5.842, 5.8, 6.19], [6.678, 1.872, 8.272], [9.803, 2.257, 7.95], [6.895, 0.259, 5.947], [4.633, 9.06, 9.469], [0.465, 6.08, 12.433], [9.604, 6.656, 13.171], [10.271, 7.116, 8.162], [10.006, 3.238, 6.631], [0.62, 1.445, 13.09], [3.456, 7.0, 15.076], [5.298, 10.439, 5.949], [2.654, 5.069, 13.53], [5.662, 3.006, 10.839], [10.113, 4.796, 7.077], [2.876, 5.554, 6.783], [8.895, 7.682, 8.82], [4.433, 3.75, 9.98], [6.751, 2.22, 9.835], [5.808, 8.099, 8.96], [9.789, 9.164, 11.337], [9.0, 2.84, 12.08], [8.03, 8.326, 7.616], [2.567, 5.448, 10.941], [1.516, 6.285, 6.198], [3.181, 10.243, 12.025], [10.071, 1.64, 11.915], [4.183, 9.732, 8.115], [4.866, 1.883, 11.75], [0.881, 2.665, 5.982], [4.234, 6.1, 6.059], [9.236, 8.917, 9.777], [0.932, 9.093, 11.12], [5.263, 10.186, 10.405], [3.671, 5.228, 9.806], [3.01, 3.944, 6.589], [10.464, 6.344, 6.738], [6.355, 4.455, 5.375], [4.367, 0.51, 7.152], [8.521, 5.427, 12.92], [0.539, 0.115, 8.551], [6.243, 6.557, 9.121], [2.219, 2.569, 6.901], [7.271, 3.165, 5.789], [0.511, 1.654, 8.94], [5.038, 6.098, 10.092], [9.401, 7.14, 5.732], [5.075, 1.674, 8.055], [-0.101, 9.712, 17.973], [8.289, 9.777, 22.41], [2.988, 6.631, 19.146], [-0.445, 6.827, 19.23], [4.789, 8.313, 21.017], [6.545, 8.116, 17.128], [1.289, 0.536, 20.83], [1.29, 3.061, 21.019], [6.54, 0.57, 22.786], [-0.367, 2.9, 17.646], [4.705, 4.417, 14.868], [7.56, 3.263, 14.202], [6.538, 7.195, 21.307], [3.038, 5.821, 22.778], [9.424, -0.001, 15.306], [0.975, 1.098, 15.08], [1.29, 9.778, 22.412], [3.04, 8.629, 22.838], [8.287, 0.53, 20.828], [4.665, 0.474, 18.631], [6.136, 9.858, 17.951], [6.56, 6.042, 17.084], [4.181, 9.774, 15.343], [6.752, 3.239, 16.627], [-0.391, 8.678, 16.258], [3.04, 0.571, 22.782], [1.29, 8.311, 21.02], [6.688, 4.497, 19.046], [4.79, 5.787, 20.825], [8.271, 1.695, 15.541], [3.039, 1.946, 21.311], [8.289, 3.056, 21.022], [4.789, 4.53, 22.407], [6.536, 3.38, 22.837], [3.038, 7.197, 21.309], [1.3, 0.32, 18.776], [6.538, 8.629, 22.834], [4.924, 6.036, 18.655], [1.435, 9.616, 15.493], [-0.459, 3.378, 22.837], [6.544, 7.234, 19.221], [4.79, 9.779, 22.41], [8.291, 8.308, 21.019], [-0.463, 5.819, 22.787], [8.241, 6.046, 18.591], [2.972, 1.725, 19.158], [8.293, 5.78, 20.826], [2.896, 8.389, 16.443], [1.284, 5.785, 20.828], [3.04, 3.38, 22.837], [-0.238, 1.72, 19.258], [1.212, 5.944, 18.555], [-0.461, 7.191, 21.312], [1.359, 3.961, 18.272], [2.864, 2.98, 17.132], [6.266, 1.853, 19.143], [-0.46, 8.627, 22.838], [6.539, 5.822, 22.778], [8.52, 1.664, 17.424], [1.289, 4.529, 22.41], [6.538, 1.943, 21.312], [4.395, 4.163, 18.073], [6.36, 0.922, 15.102], [-0.46, 1.943, 21.311], [4.789, 3.063, 21.016], [9.355, 4.704, 17.734], [6.671, 8.656, 15.146], [3.005, 9.784, 18.092], [4.792, 0.537, 20.83], [8.289, 4.528, 22.411], [-0.463, 0.568, 22.782], [8.541, 7.764, 17.258], [1.267, 1.562, 17.14], [6.606, 3.933, 11.761], [9.809, 7.283, 14.611], [1.202, 7.4, 17.01], [2.649, 2.197, 15.149], [1.408, 9.126, 9.081], [-0.411, 2.623, 15.542], [4.561, 7.604, 17.379], [4.616, 1.86, 17.154], [5.989, 3.235, 18.113], [3.3, 3.239, 13.782], [9.172, 10.377, 8.328], [5.685, 9.936, 14.677], [8.646, 0.415, 18.875], [5.348, 2.608, 15.434], [6.474, 4.86, 15.567]]}, "run_times": ["melt and quench of 2 cells with the learned potential PET-MAD, 64 runs (160 atoms): 2,052 to 5,844 s each on 4 vCPUs (AMD EPYC, Intel Xeon).", "r²SCAN relaxation, 127 runs (160 atoms): 99 to 671 s each on 16 vCPUs (AMD EPYC, Intel Xeon).", "HSE06 single point, 4 runs (160 atoms): 463 to 882 s each on 16 vCPUs (AMD EPYC, Intel Xeon)."]}